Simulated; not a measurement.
{"formula": "La2Co3Sn", "space_group": "R-3m", "property": "electric field gradients and quadrupole couplings", "method": {"name": "r²SCAN", "program": "dft", "known_error": "In our tests on 74 crystals, none a known magnet or with a U, 83 quadrupole couplings lay typically 10% from the measured ones, but small ones can be far off, and in four salts with nearly degenerate d orbitals Fe's Mössbauer splittings were mostly 1.6 to 3 times too large."}, "notes": ["The gradients are for atoms at rest. Vzz is the tensor's principal value of largest size. A coupling is the size of eQVzz/h, for the isotope's tabulated quadrupole moment Q (Stone, IAEA, INDC(NDS)-0833, 2021).", "Spin–orbit coupling is left out, which can move the gradients at and beside Sn. In our tests it moved some heavy elements' by next to nothing, and Bi's in Bi₂Se₃ by over half.", "The gradients are those of the magnetic state, whose order, uneven filling of the orbitals or slight distortion can give a site a gradient or an asymmetry that the structure's symmetry forbids. Where it makes a site's atoms differ, the largest is given. An NQR line leaves out the hyperfine field of that order, which would split it.", "The remaining notes are on the crystal's structure and ground state.", "r²SCAN can give a metal moments that are too large, or that the real one lacks, and can choose the wrong order."], "caution": "Some of these results are doubtful; see the notes after them.", "structure": {"cell": {"a": 5.419, "c": 14.192}, "sites": [["La", "6c", 0, 0, 0.3893], ["Co", "9d", 0.5, 0, 0.5], ["Sn", "3a", 0, 0, 0]], "relaxed_in": "r²SCAN", "starting_structure": "a guess, made by putting other elements into a known structure and scaling its cell"}, "values": {"sites": {"La": {"Vzz_1e21_V_per_m2": 4.75, "asymmetry": 0.0, "isotope": "139La", "quadrupole_coupling_size_MHz": 23.7, "highest_NQR_line_MHz": 5.07}, "Co": {"Vzz_1e21_V_per_m2": 2.21, "asymmetry": 0.84, "Vzz_axis": "towards a neighbouring Sn", "isotope": "59Co", "quadrupole_coupling_size_MHz": 22.4, "highest_NQR_line_MHz": 4.45}, "Sn": {"Vzz_1e21_V_per_m2": 12.9, "asymmetry": 0.0}}}, "ground_state": {"method": "r²SCAN", "program": "dft", "energy_above_hull_meV_per_atom": 309, "magnetic_order": "ferromagnetic"}, "notes_on_the_results": {"notes": ["By Löwdin's projections, Co's d orbitals hold 7.73 electrons, and dxy + dx²−y² − (dxz + dyz)/2 − dz² is +0.10, with z along the axis of Vzz. These counts move charge from anions to cations, so they compare only between sites with like neighbours, and to about 0.03 electron. A positive imbalance makes Vzz more positive, but uneven p orbitals, which aren't counted, often outweigh it.", "At La and Sn, a coarser mesh of k-points may change the gradient by up to a quarter, or by 0.04 × 10²¹ V/m² where it is small.", "Where the asymmetry is near 1, Vzz's sign and axis say little.", "The remaining notes are on the crystal's structure and ground state.", "The crystal's relaxation moved far from the starting structure."]}, "run_times": {"this_property": ["r²SCAN single point with electric field gradients, 2 runs (6 atoms, spin-polarised): 36 s (12×12×12 k-mesh) and 46 s (15×15×15 k-mesh) on 16 vCPUs (AMD EPYC).", "r²SCAN single point (6 atoms, 800 k-points, spin-polarised): 78 s on 4 vCPUs (AMD EPYC).", "Together these used 27 vCPU-minutes."]}}